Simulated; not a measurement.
{"material": "amorphous Hf₅₆Al₃₅Si₉ oxide", "nominal_atomic_percent": {"Al": 12.39, "Hf": 19.82, "O": 64.6, "Si": 3.19}, "how_its_cells_were_made": "The learned potential PET-MAD-S 1.6 cooled 6 melts of about 98 atoms (starting temperature 4100 to 4400 K) at 91 to 97 K/ps, with its pressure corrected to DFT's, to 45% of their starting temperature, and then to 300 K in a few ps. VASP, in r²SCAN+rVV10 without spin, then relaxed each glass's atoms and volume at 0 K. Springs kept the hot anions from pairing. So fast a quench leaves more disorder than a real glass has, and the composition may really crystallise or unmix.", "cell": "Number 4 of 6. One cell's values scatter about the glass's.", "atoms_in_the_cell": {"Al": 12, "Hf": 19, "O": 62, "Si": 3}, "structure": {"method": "A learned potential's quench, last relaxed in r²SCAN+rVV10 by our DFT code.", "cubic_cell_side_angstrom": 10.381, "positions_angstrom": {"Al": [[5.76, 0.81, 6.17], [3.11, 2.19, 4.72], [3.07, 4.16, 1.74], [0.67, 2.59, 6.52], [7.41, 6.33, 8.39], [5.78, 5.97, 6.23], [10.15, 4.58, 8.77], [2.87, 8.93, 0.09], [2.71, 9.46, 2.93], [5.95, 8.35, 4.3], [7.15, 7.7, 0.89], [9.02, 0.36, 0.91]], "Hf": [[9.77, 8.31, 9.61], [6.0, 5.48, 2.39], [3.76, 8.44, 7.4], [7.74, 2.71, 8.8], [2.75, 4.65, 7.12], [8.87, 1.56, 4.31], [4.8, 5.0, 9.74], [1.45, 6.45, 0.9], [9.48, 8.46, 3.18], [0.79, 1.53, 9.35], [1.0, 2.39, 2.46], [5.84, 10.26, 8.94], [9.28, 5.02, 2.33], [3.59, 6.56, 4.38], [0.99, 10.18, 5.43], [0.87, 7.22, 6.61], [6.26, 2.55, 1.28], [8.2, 8.82, 6.24], [8.71, 4.91, 6.05]], "O": [[3.72, 5.62, 2.69], [6.34, 3.6, 9.74], [0.02, 5.44, 7.1], [2.87, 3.06, 3.21], [1.38, 8.04, 9.81], [4.08, 9.8, 1.37], [5.75, 6.46, 0.61], [9.63, 2.94, 9.42], [10.36, 5.85, 9.98], [6.38, 9.76, 5.36], [7.58, 6.66, 6.61], [5.86, 3.62, 3.45], [4.74, 2.26, 5.51], [9.45, 2.99, 2.96], [8.89, 0.22, 2.81], [6.16, 8.55, 2.51], [4.76, 1.42, 0.13], [9.34, 3.0, 6.21], [9.07, 5.32, 4.24], [6.62, 1.43, 7.72], [5.83, 6.45, 4.21], [7.65, 1.42, 0.11], [1.81, 6.28, 5.12], [6.66, 4.32, 5.94], [7.04, 1.92, 5.09], [4.94, 7.59, 6.08], [2.8, 0.46, 4.81], [7.83, 6.57, 2.13], [9.23, 0.12, 5.69], [0.01, 6.85, 2.3], [7.07, 9.14, 7.97], [2.44, 2.61, 0.64], [0.56, 1.69, 4.52], [2.39, 0.26, 10.0], [0.87, 1.04, 7.31], [1.98, 8.95, 6.71], [5.71, 5.99, 8.15], [2.44, 0.75, 2.2], [3.95, 3.89, 8.35], [8.91, 8.88, 1.09], [6.45, 9.38, 0.32], [7.87, 8.16, 4.35], [4.59, 10.32, 7.29], [9.64, 8.1, 7.68], [0.1, 1.39, 0.97], [6.05, 0.87, 2.39], [4.21, 8.71, 9.31], [4.81, 3.96, 1.23], [2.96, 5.33, 0.22], [0.98, 9.36, 3.51], [7.52, 4.14, 1.67], [1.17, 3.5, 8.14], [2.16, 3.2, 5.81], [7.99, 7.24, 9.73], [2.4, 8.12, 1.63], [2.65, 6.62, 7.68], [8.3, 4.73, 8.29], [1.04, 4.46, 1.91], [10.15, 8.2, 5.26], [9.79, 10.34, 9.52], [4.22, 5.12, 5.78], [3.93, 8.51, 3.91]], "Si": [[5.67, 9.84, 1.7], [6.01, 3.17, 4.96], [3.25, 1.13, 0.77]]}}, "density": {"method": "The volume that VASP's r²SCAN+rVV10 gave after the learned potential's quench.", "known_error": "It was 4% from the measured density (root mean square) in 45 oxide glasses and dense films.", "g_per_cm3": 7.11}, "thermal_conductivity": {"method": "Calculated by the harmonic theory of Allen and Feldman, in r²SCAN+rVV10 without spin, by our plane-wave PAW DFT code. That relaxed the cell's atoms again at its volume, to 0.003 eV/Å, and found its force constants by perturbation theory, at 500 eV and Γ. They were interpolated to 4×4×4 wavevectors, with the long-ranged forces of the Born charges. A mode's diffusivity sums its couplings to the others by the heat flux, and we gave that sum's delta function a Gaussian's standard deviation of 1.4 meV, which is four spacings of the lower half of the modes. The modes have Bose–Einstein statistics, and the structure is frozen at every temperature. Anharmonicity, the long free paths of sound waves, any electrons' heat and a film's interfaces are left out.", "known_error": "It usually reads low, and it failed its check on films. For about 55 bulk oxide glasses at room temperature, it gave a median 0.8 of the measured value, and 0.65 to 1.1 for eight in ten. About a quarter of those were measured as diffusivities, which we multiplied by our own heat capacities. For 19 oxide and nitride films the median was 0.8 too, but that range was 0.5 to 1.6, and it predicted the changes between one laboratory's films no better than assuming none. In–Zn and In–Ga–Zn oxides read 0.45 to 0.75, and no oxide of Hf or Zr could be checked. Other temperatures are nearly unchecked, and the cold values can be much lower still, as Si₃N₄'s was at 100 K.", "at_300_k_w_per_m_k": 0.844, "along_x_y_and_z_at_300_k_w_per_m_k": [0.81, 0.901, 0.82], "by_temperature_w_per_m_k": {"100 K": 0.367, "150 K": 0.535, "200 K": 0.668, "250 K": 0.769, "300 K": 0.844, "400 K": 0.94, "500 K": 0.995, "600 K": 1.03}}, "dielectric_response": {"method": "Perturbation theory in r²SCAN+rVV10 by our DFT code, on a shifted 2×2×2 mesh, with the ions' part from the harmonic modes at Γ. One soft mode can dominate that part in a cell.", "known_error": "These weren't themselves checked against measurements. In 356 oxide cells both constants were a median 2% above those of a method in VASP, whose static constant erred by about 25% against measured oxides. That one was 1.6 to 1.8 times too high for five of nine films with much La or Zr, and only 0.4 to 0.6 of the four highest measured constants, those of Nb₂O₅, SrTa₂O₆, LaLuO₃ and a bismuth borate.", "electronic_dielectric_constant": 3.74, "static_dielectric_constant": 16.2, "mean_born_charges_e": {"Al": 3.08, "Hf": 4.77, "O": -2.23, "Si": 3.51}}, "run_times": ["r²SCAN+rVV10 relaxation, perturbation theory with a field and Allen–Feldman sums in our DFT code (96 atoms): 510 s on 16 vCPUs (AMD EPYC)."]}